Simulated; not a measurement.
{"formula": "Sc3AgN", "space_group": "P4/mbm", "property": "plasma frequency and Fermi velocity", "method": {"name": "r²SCAN", "program": "The DFT code and BoltzTraP2 26.3.1", "known_error": "In our tests on 28 metals, its plasma frequencies missed the measured ones by 13% in the median and were mostly too high, most of all in the magnets Fe and FeSn, at 1.7 and 2.6 times the measured."}, "notes": ["BoltzTraP2 interpolated the bands from 756 irreducible k-points. The sums over the Fermi surface are at 300 K, without spin–orbit coupling. The plasma frequency is Drude's, unscreened. All electrons are taken to have one mean free path λ, which isn't calculated. Correlations that make electrons heavier are left out.", "These are the figures of the magnetic order that is given, and can change much with that order."], "caution": "The crystal's structure or ground state is in some doubt; see the notes after the results.", "values": {"plasma_frequency_eV": 1.7, "rms_fermi_velocity_1e5_m_per_s": 1.58, "resistivity_times_mean_free_path_1e-16_ohm_m2": 32.2, "lowest_plasma_frequency_eV": 1.61, "highest_plasma_frequency_eV": 1.87, "resistivity_times_mean_free_path_along_best_axis_1e-16_ohm_m2": 28.5, "resistivity_times_mean_free_path_along_worst_axis_1e-16_ohm_m2": 34.5, "spin_polarisation_of_current_percent": -42}, "structure": {"cell": {"a": 6.22, "c": 4.457}, "sites": [["Sc", "2a", 0, 0, 0], ["Sc", "4h", 0.2216, 0.7216, 0.5], ["Ag", "2d", 0, 0.5, 0], ["N", "2b", 0, 0, 0.5]], "relaxed_in": "r²SCAN", "starting_structure": "a calculated one from the Alexandria database"}, "ground_state": {"method": "r²SCAN", "program": "dft", "energy_above_hull_meV_per_atom": 23, "magnetic_order": "ferromagnetic", "kind_of_order_is_decided_in_this_method": false}, "notes_on_the_results": {"notes": ["The plasma frequency is 1.61 eV in the ab plane and 1.87 along c, with a root mean square of 1.70.", "The resistivity times λ is 34.5 × 10⁻¹⁶ Ω m² in the ab plane and 28.5 along c, with a harmonic mean of 32.2.", "The mean plasma frequency is 0.91 eV for the majority spin and 1.43 eV for the minority spin, which add in squares. In these sums the two spins have 0.12 and 0.65 states per eV and atom, with root-mean-square velocities of 2.17 and 1.44 × 10⁵ m/s. With one relaxation time, the current's spin polarisation is 42%, in favour of the minority spin.", "The remaining notes are on the crystal's structure and ground state.", "The crystal lies 23 meV per atom above another structure of this formula, one from OQMD in space group C2/m.", "The magnetic order is undecided, since the lowest states are too close to rank with confidence. DFT often gives a metal weak moments that the real one lacks, so this one's may not be real."]}, "run_times": {"this_property": ["r²SCAN single point with band energies, 8 runs (10 atoms, 504 k-points, spin-polarised): from 15 s (bands at 58 k-points) to 47 s (bands at 320 k-points) on 16 vCPUs (Intel Xeon), summing to 3.9 min.", "BoltzTraP2, band interpolation and Boltzmann transport, 4 runs (10 atoms, 13 bands): from 4 s (58 irreducible k-points) to 8 s (756 irreducible k-points) on 4 vCPUs (AMD EPYC), summing to 24 s.", "Together these used 65 vCPU-minutes."]}}